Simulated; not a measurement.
{"formula": "Pd6Zn2As", "space_group": "P4_2/mnm", "property": "Bader charges", "method": {"name": "r²SCAN, with Bader's analysis of the density", "program": "our DFT code", "known_error": "In our tests on over 100 crystals, our DFT code's and VASP's mean charges of an element differed by 0.01 e in the median, and by about 0.3 e at most, in perchlorates, where our DFT code's match a calculation with all the electrons."}, "notes": ["A Bader charge is not an oxidation state: in a salt it's usually smaller, and in an alloy it also counts how the atoms share the space.", "Our own script averages the atoms' charges, and gives any maximum of the density on a bond between two like atoms of a non-metal or metalloid to those atoms.", "Electrons between the atoms, as in an electride, count as an atom's unless the density has a maximum there."], "structure": {"cell": {"a": 7.974, "c": 4.134}, "sites": [["Pd", "4f", 0.3736, 0.3736, 0], ["Pd", "8i", 0.0254, 0.3217, 0], ["Zn", "4g", 0.2951, 0.7049, 0], ["As", "2a", 0, 0, 0]], "relaxed_in": "r²SCAN", "starting_structure": "a calculated one from the Alexandria database"}, "values": {"mean_charges_e": {"Pd": -0.22, "Zn": 0.55, "As": 0.21}, "mean_basin_volumes_Å3": {"Pd": 15.9, "Zn": 11.1, "As": 13.7}}, "ground_state": {"method": "r²SCAN", "program": "our DFT code", "energy_above_hull_meV_per_atom": 67, "magnetic_order": "none"}, "run_times": {"this_property": ["Our DFT code, r²SCAN single point with Bader charges (18 atoms, 350 k-points): 1.7 min on 4 vCPUs (Intel Xeon)."]}}